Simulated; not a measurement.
{"formula": "Ge2Te3", "space_group": "R-3m", "property": "band gap", "method": {"name": "HSE06, without phonons or spin–orbit coupling", "program": "dft", "known_error": "In our tests HSE06 closed several narrow gaps, of up to 0.3 eV, and an optical one of 0.75 eV. A zero can also be false where the real crystal has a lower symmetry."}, "notes": ["The calculation keeps the crystal's symmetry, so it could miss a gap that needs orbitals or charges to order, or atoms to pair."], "caution": "The crystal's structure or ground state is in some doubt; see the notes after the results.", "structure": {"cell": {"a": 3.971, "c": 30.276}, "sites": [["Ge", "6c", 0, 0, 0.3952], ["Te", "3a", 0, 0, 0], ["Te", "6c", 0, 0, 0.2194]], "relaxed_in": "r²SCAN+rVV10", "starting_structure": "a calculated one from the Alexandria database"}, "values": {"band_gap_eV": 0.0, "band_gap_with_spin_orbit_eV": null}, "ground_state": {"method": "r²SCAN+rVV10", "program": "dft", "energy_above_hull_meV_per_atom": 47, "band_gap_eV": 0.0, "band_gap_with_spin_orbit_eV": 0.0, "magnetic_order": "none"}, "notes_on_the_results": {"notes": ["HSE06 with spin–orbit coupling wasn't run, since so plain a metal would have no gap with it either.", "The remaining notes are on the crystal's structure and ground state.", "Another structure of this formula, one from Alexandria in space group P-31m, lies 28 meV per atom below the crystal."]}, "run_times": {"this_property": ["HSE06 single point with band energies (5 atoms, 121 k-points, bands at 11 k-points): 2.2 min on 16 vCPUs (AMD EPYC)."]}}